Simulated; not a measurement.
{"formula": "V6AuGe", "space_group": "Pm-3", "property": "magnetic moments under pressure", "method": {"name": "r²SCAN, from cells of slightly less and more volume with the shape and atoms relaxed, at 0 K", "program": "dft", "known_error": "In our tests of r²SCAN on three strongly magnetic metals, the net moment's fall with pressure was within 12% of the measured one in two of them, but three times too small in YFe₂, and in 29 crystals whose d ln m/d ln V was 1 or more, another meta-GGA found no magnetic order in half, and typically differed by a factor of two in the rest."}, "notes": ["r²SCAN can give V, Cr or Mn moments that are too large, or that the real metal lacks, and may then make it far too soft. In one test, on ten metals in which a third or more of the atoms were of those elements and had at least 1 μB, three bulk moduli were 24 to 43% below the measured ones, and the rest within 18%.", "The values leave out spin–orbit coupling.", "The remaining notes are on the crystal's structure and ground state.", "r²SCAN can give a metal moments that are too large, or that the real one lacks, and can choose the wrong order."], "caution": "The crystal's structure or ground state is in some doubt; see the notes after the results.", "values": {"log_moment_slope_with_log_volume": 3.69, "hydrostatic_bulk_modulus_GPa": 147}, "structure": {"cell": {"a": 4.839}, "sites": [["V", "6f", 0.2536, 0, 0.5], ["Au", "1a", 0, 0, 0], ["Ge", "1b", 0.5, 0.5, 0.5]], "relaxed_in": "r²SCAN", "starting_structure": "a calculated one, made by putting other elements into a structure from the Materials Project or the Crystallography Open Database and relaxing it with the learned potential PET-OMat"}, "ground_state": {"method": "r²SCAN", "program": "dft", "energy_above_hull_meV_per_atom": 17, "magnetic_order": "antiferromagnetic"}, "notes_on_the_results": {"notes": ["With 2% less and more volume (steps of 0.02 in ln V), and the shape and atoms relaxed, in the same magnetic order, the pressure changes by +3.08 and −2.80 GPa, which is a bulk modulus of 147 GPa.", "The integral of the spin density's size, which is 1.02 μB per atom, changes by −7.59% when squeezed and by +7.18% when stretched, so d ln m/d ln V is 3.69.", "The remaining notes are on the crystal's structure and ground state.", "In its magnetic order, a distortion strains the crystal by up to 1.0% and shifts atoms by up to 0.04 Å, which is averaged out in the structure that is given."]}, "run_times": {"this_property": ["r²SCAN relaxation in a fixed cell, 5 runs (8 atoms, 864 k-points, spin-polarised): from 30 s (1 step) to 55 s (4 steps) on 16 vCPUs (AMD EPYC), summing to 3.5 min."]}}